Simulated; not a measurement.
{"formula": "SrHg2O2Cl2", "space_group": "P2_1/c", "property": "point defect", "of": {"defect": "Hg vacancy", "site": ["Hg", "4e", 0.397, 0.6696, 0.3658]}, "method": {"name": "r²SCAN supercell at one k-point, searched from several starting structures in PBEsol, corrected for its size, and set against HSE06's band edges", "program": "VASP 6.6.1, with our DFT code for the band edges and the permittivity, and pydefect 0.10.1 for the correction", "known_error": "This sort of defect wasn't checked systematically, but donors' levels deeper than 0.1 eV were 0.4 eV from measured ones on average, and anion vacancies' 0.6 eV, and localised holes were up to 0.8 eV too deep; formation energies were 0.5 eV off for Schottky and Frenkel pairs, nearly all in halides, and a like calculation of neutral oxygen vacancies was 0.8 eV off."}, "notes": ["At a charge of 0 or above, the vacancy's holes can bond the anions around it in many ways. So further starting structures brought those anions together, or moved one towards the empty site. The most promising new structures, if any, were also relaxed in r²SCAN, and count where it finds them clearly lower. A still lower one isn't ruled out.", "Each charge's spin was chosen at a k-point that splits degenerate levels, and in PBEsol unless another came close there, so a higher one may be the true one. Only the nearest neighbours are listed, so longer bonds may be left out. HSE06 often makes so wide a gap too narrow, by a few tenths of an eV or, in the widest, by over 2 eV, so levels may lie further from one edge or both than is given, and one just inside the true gap may be missed. The edges' error also passes into the formation energies of charged states, and of those with a shallow or localised carrier.", "The remaining notes are on the crystal's structure and ground state.", "The gap in r²SCAN is typically 20 to 30% too narrow, by our tests."], "caution": "Some of these results are doubtful; see the notes after them.", "structure": {"cell": {"a": 8.297, "b": 7.103, "c": 11.597, "beta": 122.32}, "sites": [["Sr", "4e", 0.1523, 0.1236, 0.3752], ["Hg", "4e", 0.233, 0.5629, 0.6051], ["Hg", "4e", 0.397, 0.6696, 0.3658], ["O", "4e", 0.1522, 0.6827, 0.7288], ["O", "4e", 0.3266, 0.0767, 0.9972], ["Cl", "4e", 0.0924, 0.1777, 0.6273], ["Cl", "4e", 0.4572, 0.6024, 0.1137]], "relaxed_in": "r²SCAN", "starting_structure": "a calculated one from the Materials Project"}, "values": {"host_band_gap_eV": 3.08, "stable_charges": null, "transition_levels": [{"charges": "+2/+1", "above_valence_band_eV": 0.83, "below_conduction_band_eV": 2.25}, {"charges": "+1/0", "above_valence_band_eV": null, "below_conduction_band_eV": null}, {"charges": "0/-1", "above_valence_band_eV": null, "below_conduction_band_eV": null}, {"charges": "-1/-2", "above_valence_band_eV": 1.9, "below_conduction_band_eV": 1.18, "kind": "hole localised at the defect"}], "formation_energy_with_fermi_level_at_valence_band_top_eV": {"+2": 1.18, "+1": 2.01, "0": null, "-1": 4.18, "-2": 6.08}, "formation_energy_with_fermi_level_in_mid_gap_eV": null, "growth_for_these_energies": {"chemical_potentials_from_elements_at_0_K_eV": {"Hg": 0.0}, "in_equilibrium_with": ["elemental Hg", "solid SrCl₂ from the Materials Project"]}, "unpaired_electrons": {"+2": 2, "+1": 1, "0": 0, "-1": 1, "-2": 0}, "capture_of_a_carrier": {"charge_before": -1, "captures": "electron", "zero_phonon_line_eV": 1.18, "relaxation_energy_eV": 0.75, "mean_phonon_energy_meV": 28, "huang_rhys_factor": 26.6, "classical_barrier_to_nonradiative_capture_eV": 0.06, "emission_peak_if_radiative_eV": null, "emission_width_at_300_K_eV": null}}, "ground_state": {"method": "r²SCAN", "program": "our DFT code", "energy_above_hull_meV_per_atom": 0, "magnetic_order": "none"}, "notes_on_the_results": {"notes": ["Charges from +2 to −2 were calculated, in a supercell of 56 atoms whose images lie 10.9 Å apart. There, at one mean-value k-point, away from Γ, VASP relaxed 29 defect structures with PBEsol, and then, with r²SCAN, the best at each charge that the defect held. A relaxation stops, often at its first step in the second functional, once it is predicted to gain under 4 meV more in the first or 8 meV in the second, and that gain is counted. One that runs out of steps may have up to 50 meV left. The size correction (after Kumagai and Oba) uses a static permittivity of 9.7 to 10.9 by axis. Of two sites it is on the one that is lowest at a charge of −2, by 0.21 eV in PBEsol. Its other charges were started only there, and on another site its levels may differ.", "Aligned by the mean electrostatic potential, HSE06's valence-band top lies 0.58 eV below r²SCAN's, and its conduction-band bottom 0.34 eV above r²SCAN's, whose gap is 2.16 eV with the supercell's settings. These values leave out spin–orbit coupling, which narrows the ground state's gap by 0.03 eV. Unless it is said below, a deep level stays put while those edges move, so its depth changes by that edge's shift.", "The charges' crossing (+1/−2) lies 1.36 eV above the valence-band top. At the level (−1/−2) the hole is localised on a single O (one with 1 Hg and 2 Sr neighbours). Its energy is taken from the orbital that it empties, in the distorted cell with that orbital filled, since r²SCAN would spread it out, and moves with the valence-band top from r²SCAN to HSE06.", "At a charge of −2, one O atom nearby moves 1.2 Å away from the site, and then has 2 Hg at 2.02 to 2.34 Å and 2 Sr at 2.47 to 2.81 Å. At a charge of +1, with one unpaired electron and 96% of the atoms' spin on two O, one O atom nearby moves 3.2 Å, into the empty site, and then has 1 O at 1.36 Å. At a charge of +2, with two unpaired electrons and 89% of the atoms' spin on two O, one O atom nearby moves 2.5 Å, into the empty site, and then has 1 O at 1.24 Å. At a charge of −1 the defect has the localised hole. 82% of its orbital is on one O, with 8% on one Hg nearby. The O's bond to Hg, of 2.00 Å, lengthens by 0.03 Å, and its 2 bonds to Sr, of 2.36 to 2.42 Å, lengthen by between 0.19 and 0.22 Å.", "At a charge of 0 it or the atoms near it can rearrange, but the best such structure that was found misses being stable by 0.54 eV where it comes nearest: one O atom nearby moves 1.8 Å, into the empty site, and then has 1 O at 1.45 Å, while one other O atom moves 1.1 Å towards the site.", "By these energies the crystal can't form from Cl₂ and O₂ at 1000 K and 1 bar (−1.20 eV for Cl and −1.10 eV for O), so the growth that needs the least of those gases is taken, whether or not it is the best.", "At a charge of −1 the defect can capture an electron from the conduction-band bottom, which frees 1.18 eV. The atoms then move, by 4.3 amu^½ Å in mass-weighted distance, and give 0.75 eV to phonons, so the emission peaks at 0.43 eV. Of that relaxation, 0.29 eV is the correction for the cell's size, mostly for the ions' polarisation beyond it. The motion and its forces are only those within the cell. By the forces that set off that motion, the phonons' mean energy is 28 meV, and so the Huang–Rhys factor is 27. That makes the band 0.34 eV wide at half its height in the cold, and 0.48 eV at 300 K. The two states' parabolas cross 0.06 eV up, which is the classical barrier to capture without light. Any error in HSE06's gap passes into these energies. Stiff modes rule the phonons' mean energy, so the Huang–Rhys factor is a lower bound. By these energies so much of what the capture frees goes to phonons that it would hardly give light, so its peak and width are only for information. In our tests in GaN, this method's emission peaks were 0.15 to 0.9 eV too low.", "The closed shell at a charge of 0 came out unstable beside a stable open one, from whose structure it wasn't started. So a lower form or spin of it may have been missed, and its energy and levels aren't settled. That charge may be the lowest in mid-gap, so the energy there isn't settled. By this method a hole also traps itself in the perfect crystal, by 0.36 eV, so no more than the rest of its depth binds it to the defect.", "These numbers aren't settled, and are only for information. The charges that came out stable are +2, +1, −1 and −2. With the Fermi level at the valence-band top, the formation energy came out at 3.63 eV at a charge of 0. Counted from the valence-band top, the runs put the level (+1/−1) at 1.08 eV. In mid-gap the formation energy came out at 2.64 eV.", "With the Fermi level less than 0.04 eV below the conduction-band bottom its energy is below zero, so it would form until it had pushed the Fermi level back."]}, "run_times": {"this_property": ["Our DFT code, r²SCAN single point (28 atoms, 18 k-points): 21 s on 4 vCPUs (Intel Xeon).", "Our DFT code, HSE06 single point with band energies (28 atoms, 18 k-points, bands at 1 k-point): 3.6 min on 32 vCPUs (Intel Xeon).", "Our DFT code, r²SCAN single point with band energies (28 atoms, 36 k-points, bands at 4 k-points): 13 s on 16 vCPUs (AMD EPYC).", "Our DFT code, r²SCAN DFPT Γ-point phonons, permittivity and Born charges with their ground state (28 atoms, 36 k-points, further k-points of its own for the field's response): 4.4 min on 16 vCPUs (Intel Xeon).", "pydefect, finite-size charge corrections, 32 runs: 2 to 3 s each on 4 vCPUs (AMD EPYC), summing to 83 s.", "Its runs, timed or not, include those on the perfect crystal, and any on an element, but not those behind its hull of competing phases."]}}